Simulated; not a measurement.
{"property": "capture of carriers at a defect's level", "host": "α-Al₂O₃", "formula": "Al2O3", "space_group": "R-3c", "defect": "Cl on a site of O next to La on a site of Al", "symbol": "Cl_O–La_Al", "level": "(0/-1)", "method": "Every value is calculated by DFT, and not measured, in our plane-wave PAW DFT code. Each is under its method's name: the screened hybrid HSE06; DD-r²SCAN, which is r²SCAN with a share of 1/ε∞ = 0.322 of unscreened exact exchange; the middle-range hybrid HISS; or plain r²SCAN, whose gap is too narrow. The cell has 190 sites, on r²SCAN's lattice, with one mean-value k-point and smooth cutoffs centred on 510 eV (HSE06 and HISS) and 540 eV (DD-r²SCAN and r²SCAN). Each charge's start came from a search of many sites, shapes and spins in r²SCAN and HSE06, on an earlier build. HSE06 relaxed those starts. To find two states that a downhill path joins, one charge's structure is then given the other charge and relaxed. Each method relaxed both states at those spins, and followed each along the line through the minima, with closed shells kept unpolarised. Lower electronic states were searched for at both minima's structures, and not at the other points. The points take a looser SCF tolerance than the default, which moved a test's energy by under 0.2 meV. Where the carrier leaves its orbital on the defect, the difference of the two curves is extended as a straight line. Levels have Kumagai and Oba's correction (Phys. Rev. B 89, 195205), and count from that method's own band edges. The ions beyond the cell are added, as a second vibration that a point charge displaces, to the relaxation energies, Huang–Rhys factors, light, barriers and cross-sections. Cross-sections follow Alkauskas, Yan and Van de Walle (Phys. Rev. B 90, 075202), on each method's anharmonic curves. All take HSE06's electron–phonon coupling with the bands within 26 meV of the edge, uncorrected for the cell's charge, and a point charge's Sommerfeld factor at HSE06's harmonic mean mass. That analysis is by our own code. There is no spin–orbit coupling, dispersion term, vibrational entropy or narrowing of the gap by vibrations.", "lab_check": {"result": "This kind missed most of the marks that were set before it was compared with measurements. Only its levels passed. The figures are HSE06's, mostly for Si, Ge and GaN, and no gate oxide or silicon nitride was checked.", "levels": "Passed in HSE06 and DD-r²SCAN, and missed in the other two. 55 of 57 were found, and missed by 0.13 eV on average (10% of the gap), and by up to 0.67. DD-r²SCAN's missed by 0.13, HISS's by 0.18 and r²SCAN's by 0.28. Differences within a host missed by 0.14 eV, which is 90% of their mean size, though those over 0.2 eV had the right sign in 93% of pairs. The only three in oxides (Ga₂O₃ and ZnO) were all about 0.4 eV too shallow (34 to 71% of their depth). HSE06's gaps of GaN and AlN are 8% too narrow, and the other hybrids' 5 to 16% too wide. Oxides' gaps may be further off.", "relaxation_energies": "Missed. 20 were too large by 0.17 eV on average (53% of the measured mean), as an offset and not a factor, and the other hybrids' were larger still. In GaN about 0.07 eV of that comes from how the measured ones are defined. Changes within a host were good to 28%, and those over 0.1 eV had the right sign in 96% of pairs. Ten phonon energies were 37% too low, largely as they leave out the ions beyond the cell.", "light": "Missed. All 16 energies were too low, by 0.45 eV on average (17%; DD-r²SCAN's missed by 12% and HISS's by 11%) and by up to 1.3 in ZnO, though changes over 0.2 eV within a host all had the right sign. Ten widths in GaN were within 11% on average, but their order was unreliable.", "cross_sections": "Missed badly. 30 of 44 got a value. The 16 that release under three times their relaxation energy were off by a median factor of 10, and by up to 10⁵. The other 14 were off by a median factor of about 6,000, and by up to 10¹⁰ or more, nearly all too low, as were all 7 at attractive centres.", "barriers": "Missed. The cross-sections' own had a value for only 11, which missed by 0.02 eV on average, or as much as their size. Of the 16 classical barriers on the curves, 8 were under 0.1 eV, and the rest were 0.12 to 2.3 eV. So a high barrier or a small cross-section here doesn't show that the real capture is slow."}, "known_error": "A random sample, of 69 levels of 25 defects, was repeated in HSE06 in a cell about twice as large, at one k-point. In gaps over 2 eV the levels moved by 0.3% of the gap on average, the relaxation energies by 1.5% of their mean and the barriers by 5% of theirs. In narrower gaps those were 1.3%, 7% and 27%, the last mostly in a few cases. Cross-sections typically moved under twofold, but at worst by over 10⁵ (in Ge). By the later, fuller set of those repeats, about one in nine distances between the minima, and one in seven Huang–Rhys factors, moved by 10% or more. Searching 26 crossings in all coordinates changed their barriers by about 20% of their mean, and lowered 5 by over 0.1 eV. In a small cell, VASP's HSE06 repeated 172 sums of the two relaxation energies to 0.3% of their mean in the wider gaps, and to 0.5% in the narrower. In one more it ended in another electronic state, and was 55% higher. A barrier that rests on an extended curve is rough. Searching 61 defects again, with three times the random moves, found a lower state at 7 of their 183 stable charges (4%).", "definitions": "Q is the mass-weighted distance along the straight line from the higher charge's minimum (x = 0) to the lower's (x = 1). A charge's relaxation energy is its energy at the other's structure above its own minimum. Its phonon energy is from the cell's curvature along Q about that minimum, and its Huang–Rhys factor counts the phonons in its relaxation. A barrier on the curves is the least classical energy at which the two states meet, with the carrier at its band's edge. Tunnelling or a crossing off the line can make a real activation energy far lower, and a repulsive centre's field adds to it. Marcus's is (released − λ)²/4λ, for the mean relaxation energy λ, where the two are within twofold. A capture is inverted if it releases more than the final charge's relaxation energy. Light's energies are vertical ones, between the level and that band's edge. They're given where they lie in the gap and both charges keep the carrier on the defect, and don't show that it glows. A width is at half height, for a Gaussian. It takes one vibration along the line for all those in the cell, and so is narrower than they would give wherever soft and stiff ones both take part. A cross-section is for direct capture by many phonons alone, into one final structure, and is the coefficient over √(3kT/m), with the density-of-states mass. It leaves out capture through excited or hydrogen-like states, other vibrations, Auger capture and light, so a real one can be far larger. The carrier is taken to be in its band, though many oxides trap holes by themselves. A host's atom between the sites, with an empty site beside it, has sometimes just swung aside by about 1 Å, with its bonds whole. A small v is a vacancy.", "notes_with_values_in_HSE06_unless_they_name_another_method": ["Some of these results are doubtful; see the notes after them."], "band_gap_eV": {"HSE06": 8.11, "DD-r²SCAN": 10.15, "HISS": 9.45, "r²SCAN": 7.15}, "level_above_valence_band_eV": {"HSE06": 7.91, "DD-r²SCAN": 8.99, "HISS": 8.58, "r²SCAN": 7.37}, "distance_between_the_minima_u½Å": {"HSE06": 5.0, "DD-r²SCAN": 5.39, "HISS": 5.42, "r²SCAN": 4.89}, "longest_move_of_an_atom_Å": {"HSE06": 0.6, "DD-r²SCAN": 0.68, "HISS": 0.67, "r²SCAN": 0.57}, "part_of_each_relaxation_energy_from_ions_beyond_the_cell_eV": 0.39, "states": [{"charge": 0, "net_spin_μB": 1, "structure_in_HSE06": "One La lies 0.71 Å from a 6-fold site of Al, with 8 O at 2.16 to 2.81 Å and 1 Cl at 2.61 Å. One Cl lies on a 4-fold site of O, with 3 Al at 2.13 to 2.25 Å, 1 La at 2.61 Å and 3 O at 2.70 to 2.75 Å. Those two atoms are 2.61 Å apart.", "relaxation_energy_eV": {"HSE06": 2.62, "DD-r²SCAN": 2.71, "HISS": 2.77, "r²SCAN": 2.6}, "phonon_energy_meV": {"HSE06": 38, "DD-r²SCAN": 38, "HISS": 39, "r²SCAN": 39}, "Huang_Rhys_factor": {"HSE06": 62.0, "DD-r²SCAN": 64.0, "HISS": 65.0, "r²SCAN": 61.0}}, {"charge": -1, "net_spin_μB": 0, "structure_in_HSE06": "One La lies 0.75 Å from a 6-fold site of Al, with 8 O at 2.16 to 3.04 Å and 1 Cl at 2.63 Å. One Cl lies on a 4-fold site of O, with 3 Al at 2.13 to 2.28 Å, 1 La at 2.63 Å and 3 O at 2.71 to 2.76 Å. Those two atoms are 2.63 Å apart. Of the host's other atoms, these have drawn apart: Al–O from 1.86 to 2.62 Å, Al–O from 1.97 to 2.58 Å, O–Al from 1.97 to 2.74 Å and Al–O from 1.86 to 2.46 Å.", "relaxation_energy_eV": {"HSE06": 1.25, "DD-r²SCAN": 1.82, "HISS": 1.85, "r²SCAN": 0.85}, "phonon_energy_meV": {"HSE06": 33, "DD-r²SCAN": 35, "HISS": 35, "r²SCAN": 32}, "Huang_Rhys_factor": {"HSE06": 29.0, "DD-r²SCAN": 45.0, "HISS": 45.0, "r²SCAN": 18.0}}], "electron_capture": {"reaction": "Cl_O–La_Al(0) + e⁻ → Cl_O–La_Al(-1)", "centre": "neutral", "energy_released_eV": {"HSE06": 0.21, "DD-r²SCAN": 1.16, "HISS": 0.86, "r²SCAN": -0.22}, "barrier_rests_on_an_extended_curve_in": "HSE06", "Marcus's_barrier_eV": {"DD-r²SCAN": 0.13, "HISS": 0.23}, "absorbed_light_that_frees_the_carrier_eV": {"HSE06": 2.82, "DD-r²SCAN": 3.86, "HISS": 3.64, "r²SCAN": 2.38}, "direct_multiphonon_cross_section_at_300_K_cm²": {"HSE06": 1.1e-21, "DD-r²SCAN": 1.4e-15, "HISS": 1.8e-18, "r²SCAN": "under 1e-24"}, "its_range_among_the_hybrids_in_decades": 6.1, "in_HSE06": {"coupling_eV_per_u½Å": 0.085, "coupling_taken_at": "Cl_O–La_Al(-1)", "Sommerfeld_factor_at_300_K": 1.0, "coefficient_at_300_K_cm³_per_s": 2e-14, "cross_section_cm²": {"150 K": "under 1e-24", "450 K": 2.4e-19}, "its_activation_energy_near_300_K_eV": 0.41}}, "hole_capture": {"reaction": "Cl_O–La_Al(-1) + h⁺ → Cl_O–La_Al(0)", "centre": "attractive", "energy_released_eV": {"HSE06": 7.91, "DD-r²SCAN": 8.99, "HISS": 8.58, "r²SCAN": 7.37}, "barrier_on_the_curves_eV": {"HSE06": "over 2.5", "DD-r²SCAN": "over 2.5", "HISS": "over 2.5", "r²SCAN": "over 2.5"}, "Marcus's_barrier_eV": {"DD-r²SCAN": "over 2.5", "HISS": "over 2.5"}, "emitted_light_eV": {"HSE06": 5.29, "DD-r²SCAN": 6.29, "HISS": 5.81, "r²SCAN": 4.77}, "its_width_at_0_K_eV": {"HSE06": 0.71, "DD-r²SCAN": 0.7, "HISS": 0.71, "r²SCAN": 0.72}, "doubts_on_the_cross_section": "In HSE06 the capture releases over three times its relaxation energy, where one vibration gives far too little, and other routes usually take over. An attractive centre often captures much faster through its hydrogen-like states.", "direct_multiphonon_cross_section_at_300_K_cm²": {"HSE06": "under 1e-24", "DD-r²SCAN": "under 1e-24", "HISS": "under 1e-24", "r²SCAN": "under 1e-24"}, "in_HSE06": {"coupling_eV_per_u½Å": 0.027, "coupling_taken_at": "Cl_O–La_Al(-1)", "Sommerfeld_factor_at_300_K": 15.0}}, "agreement_between_methods": {"the_level_lies": {"in the gap's upper half": "HSE06, DD-r²SCAN and HISS", "outside the gap": "r²SCAN"}, "the_lower_barrier_on_the_curves_is": {"the electron's": "HSE06, DD-r²SCAN, HISS and r²SCAN"}, "the_electron's_capture_is": {"not inverted": "HSE06, DD-r²SCAN, HISS and r²SCAN"}, "the_hole's_capture_is": {"inverted": "HSE06, DD-r²SCAN, HISS and r²SCAN"}, "range_of_λ_among_the_hybrids_as_percent_of_its_mean": 18}, "atoms_in_HSE06": {"orbital_that_takes_the_carrier": "By Löwdin's projections at x = 0.4 and one k-point, which can make like atoms differ, it has 30% on La1 (mostly d), 27% on Al4 (mostly s), 8% on O4 (mostly p) and 6% on O5 (mostly p), and 6% on the half of the atoms that is furthest from the defect.", "bonds_and_near_distances_that_change_most_Å_from_0_to_-1": ["Al4–O4 1.974 → 2.618", "Al5–O7 1.859 → 2.462", "O6–Al5 2.176 → 2.745", "Al4–O5 2.092 → 2.583", "O5–La1 2.815 → 3.130", "O4–La1 3.344 → 3.548"], "columns": "atom | place at x = 0, in Å from the defect's middle | move to x = 1, in Å | moments at x = 0 and 1, in μB | Bader charges likewise", "nearest_atoms": ["La1 | 0.42 -0.71 -1.01 | -0.02 0.02 -0.03 | 0.36 0.00 | 1.75 1.91", "Cl1 | -0.42 0.71 1.01 | -0.05 0.03 -0.02 | 0.06 0.00 | -0.93 -0.89", "Al1 | 0.55 2.31 2.02 | -0.01 0.00 -0.01 | 0.01 0.00 | 2.57 2.57", "O1 | 1.43 -2.62 -1.18 | -0.01 0.02 0.01 | 0.01 0.00 | -1.65 -1.64", "O2 | 1.70 1.04 -1.11 | 0.08 -0.05 0.06 | 0.07 0.00 | -1.69 -1.68", "Al2 | -2.35 0.77 -0.01 | -0.13 0.03 0.03 | 0.01 0.00 | 2.58 2.58", "O3 | -1.75 -0.55 -1.23 | -0.01 0.10 -0.04 | 0.01 0.00 | -1.65 -1.64", "Al3 | 0.52 -0.80 2.38 | -0.01 0.01 -0.02 | 0.01 0.00 | 2.57 2.58", "O4 | -1.49 2.03 -1.22 | -0.35 0.03 0.19 | 0.09 0.00 | -1.77 -1.74", "O5 | -0.32 0.73 -3.31 | -0.09 -0.09 -0.44 | 0.04 0.00 | -1.74 -1.73", "Al4 | 0.37 2.10 -1.88 | 0.27 0.02 -0.02 | 0.17 0.00 | 2.42 1.38", "Al5 | -2.04 0.69 -2.58 | 0.48 0.33 0.12 | 0.02 0.00 | 2.58 2.52", "O6 | -3.70 0.72 -1.17 | -0.17 -0.04 0.14 | 0.00 0.00 | -1.72 -1.71", "O7 | -2.73 -0.82 -3.41 | 0.01 -0.09 -0.04 | 0.00 0.00 | -1.72 -1.71"]}, "curves_in_HSE06": {"columns": "x | Q in u½Å | the cell's energy in eV above its own minimum, of Cl_O–La_Al(0) | of Cl_O–La_Al(-1). Brackets mark a point that the curve leaves out, as one charge's electrons are changing their state there or before it, and a dash one that wasn't obtained.", "points": ["-0.57 | -2.87 | 2.658 | (3.450)", "-0.45 | -2.27 | 1.449 | (2.289)", "-0.33 | -1.63 | 0.637 | (1.519)", "-0.22 | -1.08 | 0.248 | (1.148)", "0.00 | 0.00 | 0.000 | (0.851)", "0.20 | 1.00 | 0.132 | (0.761)", "0.40 | 2.00 | 0.445 | 0.611", "0.60 | 3.00 | 0.882 | 0.361", "0.80 | 4.00 | 1.457 | 0.112", "1.00 | 5.00 | 2.221 | 0.000", "1.23 | 6.17 | 3.452 | 0.216", "1.38 | 6.91 | 4.464 | 0.623", "1.56 | 7.78 | 5.910 | 1.415", "1.74 | 8.67 | 7.694 | 2.607"]}, "host_crystal": {"primitive_cell_Å": ["-4.7596 0.0000 0.0000", "2.3798 -4.1219 0.0000", "-2.3798 1.3740 4.3321"], "supercell_matrix": [[-2, -3, -1], [0, 2, -1], [3, 0, -1]], "nearest_image_Å": 12.7, "means_over_directions_in_r²SCAN": {"optical_permittivity": 3.1, "static_permittivity": 10.1, "mean_longitudinal_optical_phonon_meV": 108}, "masses_of_one_band_and_valley_in_HSE06": {"electron": {"density_of_states": 0.38, "harmonic_mean": 0.38}, "hole": {"density_of_states": 2.1, "harmonic_mean": 0.9}}}, "notes_on_the_results": {"notes_with_values_in_HSE06_unless_they_name_another_method": ["Cl_O–La_Al(0) is never the lowest charge if another defect of the same atoms counts at -1 (a negative U), by at least 0.44 eV: +1 and -1 are equal at 7.67 eV from the valence band's edge.", "This Cl_O–La_Al(-1) lies 0.68 eV above the lowest that was found at that charge, which is no longer the defect as it's named. The level between the two charges' lowest states is at 7.23 eV from the valence band's edge.", "At the other charge's structure Cl_O–La_Al(-1) has a lower electronic state than the one whose values are given: by 0.17 eV in HSE06 (net spin 0 μB), 0.19 eV in DD-r²SCAN (net spin 0 μB), 0.13 eV in HISS (net spin 0 μB) and 0.13 eV in r²SCAN (net spin 0 μB).", "In HSE06 the relaxation energy of Cl_O–La_Al(-1) is from a calculated point that the curves leave out, where the carrier has partly spread. The extended curve passes above it, at 1.73 eV, since the spreading lowers that point and the extension can overshoot, so the electron's barrier is rough.", "In DD-r²SCAN and HISS an atom moves by over 0.6 Å, so one straight vibration describes the change only roughly.", "In r²SCAN the level lies outside the gap, so one of the two charges would give up its carrier to a band.", "In r²SCAN the relaxation energy of Cl_O–La_Al(-1) is from a calculated point that the curves leave out, where the carrier has partly spread. The extended curve passes above it, at 1.31 eV, since the spreading lowers that point and the extension can overshoot."]}, "run_times": ["HSE06 relaxation and search for lower electronic states in our DFT code, 4 runs (190 atoms): 19 to 31 s each on one H100.", "HSE06 in our DFT code: both charges' relaxations, the points of both curves, and the searches for lower electronic states (190 atoms): 169 s on one H100.", "HSE06 relaxation of the perfect supercell, and band edges in the primitive cell, in our DFT code (190 atoms): 22 s on one H200.", "HSE06 electron–phonon couplings with the band edges in our DFT code (190 atoms): 112 s on one H100.", "DD-r²SCAN in our DFT code: both charges' relaxations, the points of both curves, and the searches for lower electronic states (190 atoms): 231 s on one H100.", "DD-r²SCAN relaxation of the perfect supercell, and band edges in the primitive cell, in our DFT code (190 atoms): 14 s on one H200.", "HISS in our DFT code: both charges' relaxations, the points of both curves, and the searches for lower electronic states (190 atoms): 230 s on one H100.", "HISS relaxation of the perfect supercell, and band edges in the primitive cell, in our DFT code (190 atoms): 28 s on one H200.", "r²SCAN in our DFT code: both charges' relaxations, the points of both curves, and the searches for lower electronic states (190 atoms): 679 s on 32 vCPUs (Intel Xeon 6975P-C).", "r²SCAN relaxation of the perfect supercell, and band edges in the primitive cell, in our DFT code (190 atoms): 12 s on 32 vCPUs (AMD EPYC)."]}